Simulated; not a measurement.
{"formula": "PrHIBr", "space_group": "P-3m1", "property": "refractive index and optical absorption", "method": {"name": "r²SCAN+rVV10 by independent particles, moved to HSE06's gap, without excitons, local fields, phonons or spin–orbit coupling", "program": "our DFT code", "known_error": "We have no test with 4f electrons held in the core, and in our tests on 54 other crystals with direct gaps over 1.2 eV, it missed the refractive index measured below the gap by 3% on average."}, "notes": ["The onsets rest on HSE06's gap, which is too narrow in such halides, and leave out excitons, which lower a real edge and so take back part of that error. In our tests on five, that gap lay from 1.5 eV under the measured edge of absorption to 0.3 above it.", "Coordinates of k are in the reciprocal axes of the conventional cell.", "The remaining notes are on the crystal's structure and ground state.", "Pr is calculated as trivalent, with its 4f electrons held in the core, so their moment and levels are left out. Its PAW file is pslibrary's, regenerated with an added f projector that was set by agreement with VASP.", "The gap in r²SCAN+rVV10 is usually too narrow, but the 4f levels that are left out, above all Pr's and Tb's, can really lie inside a wide gap, and make the real one narrower still.", "With spin–orbit coupling a gap in r²SCAN+rVV10 is usually too narrow, so it needn't be nearer the real one than the gap without.", "The ground state's values with spin–orbit coupling are our DFT code's without it, plus the changes that VASP finds in r²SCAN, since our DFT code can't add it with our PAW files that hold 4f electrons in the core."], "caution": "Some of these results are doubtful; see the notes after them.", "structure": {"cell": {"a": 4.088, "c": 14.781}, "sites": [["Pr", "2c", 0, 0, 0.2337], ["H", "2d", "1/3", "2/3", 0.2361], ["I", "2d", "1/3", "2/3", 0.6171], ["Br", "2d", "1/3", "2/3", 0.8962]], "relaxed_in": "r²SCAN+rVV10", "starting_structure": "a calculated one from the Open Quantum Materials Database"}, "values": {"refractive_index_at_long_wavelengths": 2.19, "electronic_permittivity": 4.8, "refractive_index_at_589_nm": 2.28, "refractive_index_at_589_nm_by_polarisation": {"across c": 2.3, "along c": 2.23}, "birefringence_at_long_wavelengths": 0.058, "birefringence_at_589_nm": 0.073, "abbe_number": 19, "onset_of_direct_absorption_at_1_per_μm_eV": 4.19, "onset_above_band_gap_eV": 0.15, "onset_of_direct_absorption_at_10_per_μm_eV": 4.27, "direct_absorption_at_589_nm_per_μm": 0, "efficiency_of_an_ideal_solar_cell_0.5_μm_thick_by_direct_absorption_percent": 0.0}, "ground_state": {"method": "r²SCAN+rVV10", "program": "our DFT code", "energy_above_hull_meV_per_atom": 3, "magnetic_order_without_4f_moments": "none"}, "notes_on_the_results": {"notes": ["Every transition is moved up by 0.50 eV, which makes the least direct gap 4.19 eV, as in HSE06. The band gap in HSE06 is 4.04 eV, and without phonons nothing is absorbed between the two.", "The transition across r²SCAN+rVV10's least direct gap, at a point near k = (0.1, 0, 0), is forbidden or nearly so: its Kane energy 2|p|²/m is under 0.01 eV. The first transition at that point whose mean Kane energy is 1 eV or more lies 0.19 eV higher. But absorption is strong just above that gap, so the transition across the least direct gap doesn't describe the edge.", "The polarisations' onsets lie close together: their spread, from where one reaches 1 per μm to where all do, is 0.07 eV.", "Up to 11 eV, the mean ε₂, smoothed by 0.1 eV, has a peak of 9.4 at 6.2 eV.", "Local fields would lower the index and the absorption most for light polarised perpendicular to its layers. In our tests on four layered semiconductors, that index less the one within the layers was 0.2 to 0.6 too high, so a large birefringence may be half the real one, and a small one many times too small or of the wrong sign. If p, d or f levels of I form a band edge, spin–orbit coupling mixes them, which can brighten a weak or forbidden transition, though not one that parity forbids. The 4f electrons of Pr are held in the core, so every transition from or to them is missing, and the real crystal can absorb light below these onsets.", "Spin–orbit coupling, which is left out, narrows the least direct gap by an estimated 0.18 eV, and may move the onsets by as much.", "The remaining notes are on the crystal's structure and ground state.", "The ground state's band edges weren't searched for again with spin–orbit coupling, so its gap with that may be too wide."]}, "run_times": {"this_property": ["Our DFT code, HSE06 single point with band energies (8 atoms, 36 k-points, bands at 4 k-points): 47 s on 16 vCPUs (Intel Xeon).", "Our DFT code, r²SCAN+rVV10 single point with independent-particle optics (8 atoms, 98 k-points, 85 bands, k·p interpolation between the k-points): 29 s on 4 vCPUs (Intel Xeon).", "Our DFT code, r²SCAN+rVV10 single point with independent-particle optics (8 atoms, 98 k-points, 1 k-point for the optics, 30 empty bands): 17 s on 4 vCPUs (Intel Xeon).", "Together these used 16 vCPU-minutes."]}}